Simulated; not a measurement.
{"formula": "BaRu2C2", "space_group": "Fddd", "property": "Mössbauer parameters", "of": {"nucleus": "99Ru"}, "method": {"name": "r²SCAN", "program": "dft", "known_error": "In our tests its isomer shifts missed 11 measured ones by 0.06 mm/s on average, of a range of 1.9."}, "notes": ["The parameters are for atoms at rest. Velocities are for the γ ray of 89.4 keV. The coupling is eQVzz, for the excited level's tabulated quadrupole moment Q of +231 mb (Stone, IAEA, INDC(NDS)-0833, 2021).", "The isomer shift is against Ru metal, from the density at the nucleus by a straight line that is fitted to the measured shifts of 11 sites. Four of those are complex ions, which we calculated in salts of our own choice. We haven't compared this nucleus's calculated couplings with measured ones."], "values": {"sites": {"Ru": {"isomer_shift_mm_per_s": -0.2, "quadrupole_coupling_mm_per_s": 0.5, "Vzz_1e21_V_per_m2": 6.41, "asymmetry": 0.67, "Vzz_axis": "at 54° to its shortest bond (to C)"}}}, "structure": {"origin_choice": 2, "cell": {"a": 6.244, "b": 9.27, "c": 10.231}, "sites": [["Ba", "8a", 0.125, 0.125, 0.125], ["Ru", "16g", 0.125, 0.125, 0.4922], ["C", "16f", 0.125, 0.4548, 0.125]], "relaxed_in": "r²SCAN", "starting_structure": "a guess, made by putting other elements into a structure that a learned potential had relaxed, and scaling its cell"}, "ground_state": {"method": "r²SCAN", "program": "dft", "energy_above_hull_meV_per_atom": 121, "magnetic_order": "none"}, "notes_on_the_results": {"notes": ["By Löwdin's projections, Ru's d orbitals hold 7.13 electrons, and dxy + dx²−y² − (dxz + dyz)/2 − dz² is −0.43, with z along the axis of Vzz. These counts move charge from anions to cations, so they compare only between sites with like neighbours, and to about 0.03 electron. A positive imbalance makes Vzz more positive, but uneven p orbitals, which aren't counted, often outweigh it."]}, "run_times": {"this_property": ["r²SCAN single point with electric field gradients, 2 runs (10 atoms): 10 s (1,215 k-points) and 16 s (2,880 k-points) on 16 vCPUs (AMD EPYC).", "r²SCAN single point (10 atoms, 576 k-points): 26 s on 4 vCPUs (AMD EPYC).", "Together these used 8.7 vCPU-minutes."]}}